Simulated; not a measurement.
{"formula": "Ba2HfIrO6", "space_group": "Fm-3m", "property": "electric field gradients and quadrupole couplings", "method": {"name": "r²SCAN", "program": "dft", "known_error": "In our tests on 74 crystals, none a known magnet or with a U, 83 quadrupole couplings lay typically 10% from the measured ones, but small ones can be far off, and in four salts with nearly degenerate d orbitals Fe's Mössbauer splittings were mostly 1.6 to 3 times too large."}, "notes": ["The gradients are for atoms at rest. Vzz is the tensor's principal value of largest size. A coupling is the size of eQVzz/h, for the isotope's tabulated quadrupole moment Q (Stone, IAEA, INDC(NDS)-0833, 2021).", "Spin–orbit coupling is left out, which can move the gradients at and beside Hf and Ir. In our tests it moved some heavy elements' by next to nothing, and Bi's in Bi₂Se₃ by over half.", "The gradients are those of the magnetic state, whose order, uneven filling of the orbitals or slight distortion can give a site a gradient or an asymmetry that the structure's symmetry forbids. Where it makes a site's atoms differ, the largest is given. An NQR line leaves out the hyperfine field of that order, which would split it.", "The remaining notes are on the crystal's structure and ground state.", "Without a U, r²SCAN can turn an insulating oxide or halide with moments into a metal.", "The magnetic orders were compared without spin–orbit coupling, which is strong on Ir, and can change which is lowest.", "r²SCAN can give a metal moments that are too large, or that the real one lacks, and can choose the wrong order."], "caution": "The crystal's structure or ground state is in some doubt; see the notes after the results.", "structure": {"cell": {"a": 8.179}, "sites": [["Ba", "8c", 0.25, 0.25, 0.25], ["Hf", "4a", 0, 0, 0], ["Ir", "4b", 0.5, 0.5, 0.5], ["O", "24e", 0.2533, 0, 0]], "relaxed_in": "r²SCAN", "starting_structure": "a calculated one from the Alexandria database"}, "values": {"sites": {"Ba": {"Vzz_1e21_V_per_m2": 0.0}, "Hf": {"Vzz_1e21_V_per_m2": 0.0}, "Ir": {"Vzz_1e21_V_per_m2": 0.0}, "O": {"Vzz_1e21_V_per_m2": 7.98, "asymmetry": 0.0, "Vzz_axis": "along ⟨100⟩ (along its bonds to Hf and Ir)", "isotope": "17O", "quadrupole_coupling_size_MHz": 4.94, "highest_NQR_line_MHz": 1.48}}}, "ground_state": {"method": "r²SCAN", "program": "dft", "energy_above_hull_meV_per_atom": 11, "magnetic_order": "ferromagnetic"}, "notes_on_the_results": {"notes": ["Among the atoms of O, Vzz lies along 3 different directions.", "By Löwdin's projections, O's p orbital along the axis of Vzz holds 1.53 electrons, and the two across it 1.71 each on average. These counts move charge from anions to cations, so they compare only between sites with like neighbours, and to about 0.03 electron. In our tests an imbalance of under 0.2 electron followed the gradient poorly.", "The remaining notes are on the crystal's structure and ground state.", "The Ir ions lie on a symmetry axis and, by a rough count from the net moment, may have their d level partly filled. Uniform strains that split it led to no clearly lower state, but no run started from a Jahn–Teller distortion that alternates from ion to ion. So r²SCAN could have missed a gap that needs such a distortion, or an order of the orbitals or charges.", "Spin–orbit coupling takes the ground state's largest spin moment from 0.45 to 0.25 μB."]}, "run_times": {"this_property": ["r²SCAN single point with electric field gradients (10 atoms, 14×14×14 k-mesh, spin-polarised): 19 s on 16 vCPUs (AMD EPYC).", "r²SCAN single point with electric field gradients (10 atoms, 11×11×11 k-mesh, spin-polarised): 32 s on 4 vCPUs (AMD EPYC).", "r²SCAN single point (10 atoms, 1,024 k-points, spin-polarised): 32 s on 4 vCPUs (AMD EPYC).", "Together these used 9.3 vCPU-minutes."]}}